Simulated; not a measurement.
{"formula": "La5AuZn4", "space_group": "P4/mmm", "property": "magnetic moments under pressure", "method": {"name": "r²SCAN, from cells of slightly less and more volume with the shape and atoms relaxed, at 0 K", "program": "dft", "known_error": "In our tests of r²SCAN on three strongly magnetic metals, the net moment's fall with pressure was within 12% of the measured one in two of them, but three times too small in YFe₂, and in 29 crystals whose d ln m/d ln V was 1 or more, another meta-GGA found no magnetic order in half, and typically differed by a factor of two in the rest."}, "notes": ["The values leave out spin–orbit coupling."], "caution": "The crystal's structure or ground state is in some doubt; see the notes after the results.", "structure": {"cell": {"a": 3.769, "c": 18.661}, "sites": [["La", "1a", 0, 0, 0], ["La", "2g", 0, 0, 0.2004], ["La", "2g", 0, 0, 0.3996], ["Au", "1d", 0.5, 0.5, 0.5], ["Zn", "2h", 0.5, 0.5, 0.1005], ["Zn", "2h", 0.5, 0.5, 0.2971]], "relaxed_in": "r²SCAN", "starting_structure": "a calculated one from the Alexandria database"}, "values": {"log_moment_slope_with_log_volume": null, "hydrostatic_bulk_modulus_GPa": 53.2}, "ground_state": {"method": "r²SCAN", "program": "dft", "energy_above_hull_meV_per_atom": 7, "magnetic_order": "ferrimagnetic", "kind_of_order_is_decided_in_this_method": false}, "notes_on_the_results": {"notes": ["With 2% less and more volume (steps of 0.02 in ln V), and the shape and atoms relaxed, in the same magnetic order, the pressure changes by +1.11 and −1.02 GPa, which is a bulk modulus of 53.2 GPa. Each 1% of volume changes a by 0.31% and c by 0.37%.", "The moments are too weak for a slope, at 0.034 μB per atom. From the squeezed cell to the stretched one, the integral of the spin density's size is 0.028, 0.034 and 0.039 μB per atom.", "The remaining notes are on the crystal's structure and ground state.", "The magnetic order is undecided, since a rougher run with opposed spins, which are slight within the atomic spheres, ended near or below parallel spins and wasn't followed up. DFT often gives a metal weak moments that the real one lacks, so this one's may not be real."]}, "run_times": {"this_property": ["r²SCAN relaxation in a fixed cell, 5 runs (10 atoms, 507 k-points, spin-polarised): from 36 s (1 step) to 1.9 min (3 steps) on 16 vCPUs (Intel Xeon), summing to 5.4 min."]}}